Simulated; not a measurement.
{"formula": "CrFeRu2", "space_group": "Amm2", "property": "band gap", "method": {"name": "HSE06, without phonons or spin–orbit coupling", "program": "dft", "known_error": "In our tests HSE06 closed several narrow gaps, of up to 0.3 eV, and an optical one of 0.75 eV. A zero can also be false where the real crystal has a lower symmetry."}, "notes": ["The remaining notes are on the crystal's structure and ground state.", "r²SCAN puts the magnetic metals Cr, Fe and Co too low in energy beside many of their compounds, so one that has been made can seem unstable, most of all where that element is among its competing phases.", "r²SCAN can give a metal moments that are too large, or that the real one lacks, and can choose the wrong order."], "caution": "The crystal's structure or ground state is in some doubt; see the notes after the results.", "values": {"band_gap_eV": 0.0}, "structure": {"cell": {"a": 4.035, "b": 2.648, "c": 9.687}, "sites": [["Cr", "2a", 0, 0, 0], ["Fe", "2b", 0.5, 0, 0.1297], ["Ru", "2a", 0, 0, 0.7432], ["Ru", "2b", 0.5, 0, 0.3894]], "relaxed_in": "r²SCAN", "starting_structure": "a calculated one from the Alexandria database"}, "ground_state": {"method": "r²SCAN", "program": "dft", "energy_above_hull_meV_per_atom": 166, "band_gap_eV": 0.0, "magnetic_order": "antiferromagnetic"}, "notes_on_the_results": {"notes": ["The remaining notes are on the crystal's structure and ground state.", "Another structure of this formula, one built by analogy in space group Fm-3m, lies 57 meV per atom below the crystal.", "In its magnetic order, a distortion strains the crystal by up to 0.7% and shifts atoms by up to 0.02 Å, which is averaged out in the structure that is given."]}, "run_times": {"this_property": ["HSE06 single point with band energies (8 atoms, 160 k-points, bands at 13 k-points, spin-polarised): 70 s on 16 vCPUs (Intel Xeon).", "HSE06 single point (8 atoms, 160 k-points, spin-polarised): 29 s on 16 vCPUs (AMD EPYC).", "Together these used 26 vCPU-minutes."]}}